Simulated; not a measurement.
{"formula": "Y4Al4O11", "space_group": "Pm", "property": "Seebeck coefficient against doping and temperature", "of": {"carriers": "holes"}, "method": {"name": "Boltzmann equation at a constant relaxation time, on HSE06's bands with spin–orbit coupling, as our own script fitted them to its levels and r²SCAN's", "program": "The DFT code and BoltzTraP2 26.3.1", "known_error": "In our only tests with gaps over 1 eV in r²SCAN, on three oxides and TiCoSb, whose gaps reach 2.2 eV, it fell short of all 14 measured coefficients, typically by a third."}, "notes": ["BoltzTraP2 interpolated the bands from 164 k-points that symmetry leaves distinct, and misses further points near the edges by about 1 meV.", "Each mass is that of one parabolic band with as many holes and the same conductivity or Seebeck coefficient.", "While one sign of carrier conducts, the coefficient depends on how the relaxation time changes with energy, and not on its length. The second set of values has scattering in proportion to the density of states, which in doped crystals missed measurements by more, nearly always falling short, and sometimes had the wrong sign.", "The highest power factor is sought among the dopings of 10¹⁷ to 10²¹ per cm³ that give the coefficient the carriers' own sign, and leave the Fermi level within 0.5 eV of the gap.", "Doping only moves the Fermi level in the static crystal's bands, which is crude at 10²¹ per cm³. Phonon drag and polarons are left out, and whether the crystal can be so doped or so heated isn't calculated.", "The remaining notes are on the crystal's structure and ground state.", "The gap in r²SCAN is typically 20 to 30% too narrow, by our tests."], "caution": "Some of these results are doubtful; see the notes after them.", "structure": {"cell": {"a": 5.176, "b": 7.346, "c": 5.321, "beta": 90.16}, "sites": [["Y", "1a", 0, 0, 0], ["Y", "1a", 0.4789, 0, 0.5011], ["Y", "1b", 0.4996, 0.5, 0.6038], ["Y", "1b", 0.9801, 0.5, 0.1088], ["Al", "2c", 0.4905, 0.2509, 0.0527], ["Al", "2c", 0.9896, 0.2525, 0.554], ["O", "1a", 0.571, 0, 0.075], ["O", "1a", 0.9085, 0, 0.5735], ["O", "1b", 0.4084, 0.5, 0.0314], ["O", "2c", 0.1967, 0.2087, 0.2599], ["O", "2c", 0.2845, 0.208, 0.7585], ["O", "2c", 0.6969, 0.2939, 0.3463], ["O", "2c", 0.7841, 0.2918, 0.8473]], "relaxed_in": "r²SCAN", "starting_structure": "a calculated one from the Open Quantum Materials Database"}, "values": {"net_doping_per_cm3": [1e+18, 1e+19, 1e+20, 1e+21], "seebeck_coefficient_microvolt_per_K": {"300 K": [513, 318, 144, 34], "600 K": [611, 414, 223, 66], "900 K": [662, 464, 269, 92]}, "seebeck_coefficient_with_scattering_by_density_of_states_microvolt_per_K": {"300 K": [449, 255, 87, 17], "600 K": [546, 349, 163, 32], "900 K": [602, 404, 212, 49]}, "seebeck_coefficient_by_axis_microvolt_per_K": {"best conducting": {"300 K": [517, 322, 148, 35], "600 K": [617, 419, 229, 69], "900 K": [667, 469, 274, 96]}, "second": {"300 K": [517, 321, 148, 34], "600 K": [616, 418, 227, 65], "900 K": [664, 466, 271, 90]}, "third": {"300 K": [488, 292, 107, -17], "600 K": [556, 358, 162, -1], "900 K": [600, 401, 205, 48]}}, "conductivity_over_relaxation_time_1e18_per_ohm_m_s": {"300 K": [0.026, 0.26, 2.4, 16], "600 K": [0.021, 0.21, 2.0, 15], "900 K": [0.018, 0.18, 1.7, 13]}, "conductivity_over_relaxation_time_by_axis_1e18_per_ohm_m_s": {"best conducting": {"300 K": [0.041, 0.41, 3.9, 28], "600 K": [0.036, 0.36, 3.4, 26], "900 K": [0.031, 0.31, 3.0, 23]}, "second": {"300 K": [0.027, 0.27, 2.5, 18], "600 K": [0.023, 0.23, 2.2, 17], "900 K": [0.02, 0.2, 1.9, 15]}, "third": {"300 K": [0.0091, 0.089, 0.72, 1.2], "600 K": [0.0055, 0.054, 0.46, 1.2], "900 K": [0.0035, 0.034, 0.31, 1.2]}}, "fermi_level_below_the_valence_band_top_eV": {"300 K": [-0.09, -0.03, 0.05, 0.24], "600 K": [-0.24, -0.12, 0.01, 0.23], "900 K": [-0.42, -0.24, -0.05, 0.2]}, "conductivity_mass_in_electron_masses": {"300 K": [1.1, 1.1, 1.2, 1.8], "600 K": [1.3, 1.3, 1.4, 1.9], "900 K": [1.6, 1.6, 1.6, 2.2]}, "seebeck_mass_in_electron_masses": {"300 K": [1.2, 1.2, 1.2, 1.1], "600 K": [1.2, 1.2, 1.3, 1.1], "900 K": [1.2, 1.2, 1.2, 1.1]}, "highest_power_factor_over_relaxation_time_1e10_W_per_m_K2_s": {"300 K": 5.0, "600 K": 11, "900 K": 16}, "doping_at_that_power_factor_per_cm3": {"300 K": 1e+20, "600 K": 2e+20, "900 K": 3e+20}, "seebeck_coefficient_at_that_power_factor_microvolt_per_K": {"300 K": 130, "600 K": 160, "900 K": 173}, "gap_of_these_bands_eV": 2.81}, "ground_state": {"method": "r²SCAN", "program": "dft", "energy_above_hull_meV_per_atom": 81, "magnetic_order": "none"}, "notes_on_the_results": {"notes": ["The bands are r²SCAN's, corrected by a fit to HSE06's own levels at 41 k-points. Near the edges the fit misses a point that is left out of it by about 2 meV, on average.", "The bands have a gap of 2.81 eV, against a gap of 2.27 eV in r²SCAN with spin–orbit coupling.", "Within 0.3 eV of their top, the valence bands have maxima at the zone-boundary point k = (0.5, 0.5, −0.5) (one valley). Here k is in the reciprocal axes of the conventional cell. Valleys with a barrier of under 15 meV between them count as one.", "The values without an axis are for grains of all orientations side by side. In so low a symmetry the axes are the conductivity's principal ones, which are found anew at each doping and temperature. It can conduct under 5% as well along the third as it does at best, so the coefficient there is of little use."]}, "run_times": {"this_property": ["r²SCAN+SOC single point with band energies, 5 runs (19 atoms, 54 k-points): from 17 s (bands at 11 k-points) to 73 s (bands at 116 k-points) on 16 vCPUs (Intel Xeon), summing to 3.1 min.", "Gaussian-process model of a hybrid's correction to the bands, 3 runs: 1 to 2 s each on 4 vCPUs (Intel Xeon), summing to 5 s.", "HSE06+SOC single point with band energies, 2 runs (19 atoms, 24 k-points, light settings): 4.3 min (bands at 18 k-points) and 5.7 min (bands at 12 k-points) on 16 vCPUs (Intel Xeon).", "BoltzTraP2, band interpolation and Boltzmann transport (19 atoms, 10 bands, 164 irreducible k-points): 7 s on 4 vCPUs (Intel Xeon).", "BoltzTraP2, band interpolation and search for valleys (19 atoms, 10 bands, 164 irreducible k-points): 3 s on 4 vCPUs (Intel Xeon).", "Together these used 3.5 vCPU-hours."]}}